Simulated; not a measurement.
{"formula": "Cs2Hg2PdCl8", "space_group": "C2/m", "property": "band gap", "method": {"name": "HSE06, without phonons or spin–orbit coupling, but for the values that name the coupling", "program": "dft", "known_error": "We have no test on such crystals, and in our tests on nine compounds of Pd, Pt or Ir without moments, none an oxide, fluoride or chloride, HSE06 missed the measured gap by 0.3 eV on average, either way."}, "notes": ["If this gap lies between the filled and the empty d levels of Pd, excitations within that shell can absorb light far below it.", "HSE06's band edges were sought on its k-mesh, at points where the ground state's bands lie at or near their edges, and where its own levels pointed to a narrower gap. So a place that symmetry doesn't fix is usually taken from those bands, and is only rough.", "The change that spin–orbit coupling makes to the gap is from HSE06 made self-consistent with it.", "Coordinates of k are in the reciprocal axes of the conventional cell."], "structure": {"cell": {"a": 11.91, "b": 6.831, "c": 9.917, "beta": 111.79}, "sites": [["Cs", "4i", 0.39, 0, 0.1705], ["Hg", "4i", 0.1303, 0, 0.4008], ["Pd", "2a", 0, 0, 0], ["Cl", "4i", 0.0823, 0, 0.692], ["Cl", "4i", 0.3418, 0, 0.5085], ["Cl", "8j", 0.1275, 0.2375, 0.1434]], "relaxed_in": "r²SCAN+rVV10", "starting_structure": "a calculated one, made by putting other elements into a structure from the Materials Project or the Crystallography Open Database and relaxing it with the learned potential PET-OMat"}, "values": {"band_gap_eV": 3.41, "gap_type": "indirect, but nearly direct", "valence_top_at": "zone-boundary point k = (0.5, 0.5, 0)", "conduction_bottom_at": "near k = (0.04, 0.49, 0.44)", "least_direct_gap_eV": 3.43, "least_direct_gap_at": "zone-boundary point k = (0.5, 0.5, 0)", "band_gap_with_spin_orbit_eV": 3.35, "least_direct_gap_with_spin_orbit_eV": 3.37}, "ground_state": {"method": "r²SCAN+rVV10", "program": "dft", "energy_above_hull_meV_per_atom": 0, "band_gap_eV": 2.08, "band_gap_with_spin_orbit_eV": 1.99, "magnetic_order": "none"}, "run_times": {"this_property": ["HSE06 single point with band energies, 2 runs (13 atoms): 11 s (15 k-points, bands at 2 k-points) and 28 s (30 k-points, bands at 6 k-points) on 16 vCPUs.", "HSE06+SOC single point with band energies (13 atoms, 15 k-points, bands at 2 k-points): 36 s on 32 vCPUs (AMD EPYC).", "Together these used 30 vCPU-minutes."]}}